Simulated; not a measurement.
{"material": "amorphous SiO₂/largely crystalline HfO₂ with an oxide layer of 50% Eu and 50% Lu, at 10.9×10¹⁴ cations/cm²", "family": "thinner and thicker dipole layers between amorphous silica and largely crystalline hafnia", "design": {"dopant": "Eu", "codopant": "Lu", "share": 50, "cations": 12}, "added_cations_1e14_per_cm2": {"Eu": 5.44, "Lu": 5.44}, "method": "Learned potentials made this structure. NEP89 quenched the two films, and PET-MAD relaxed them, and then, with every mass set to 25 u, melted the middle of the stack at 5000 K, held it at 3200 K for 4.5 ps, cooled it to 1400 K in 9 ps and then to 100 K, and relaxed it. r²SCAN in VASP at 420 eV (PAW, Γ point, dipole correction) then relaxed it for up to 12 steps, towards 0.12 eV/Å. Atoms tagged 0 stayed where the potentials put them, and those tagged 2 moved as one body. A threshold shift is the vacuum step of a blank, which is the same stack with a layer of HfO₂, less this stack's. The learned potential is poor for open 4f shells, so it melted Y in place of Eu, and only the DFT relaxation tells the two apart. There Eu is trivalent, with its 4f electrons held in the core, so their levels are left out of the gap. Our DFT code has no PAW file of Eu, Gd or Yb with 4f in the core, so VASP calculated these cells. The undoped ones are our DFT code's. The blank's layer has as many cations as this one. What HSE06 adds to the blank is taken from a blank with eight. No cell was tested for whether bonds still join the silica to the hafnia.", "check_against_measurements": "At this dose the method failed its check. With La, Al and Y, mean shifts from the blank were 0.37 V off, where predicting no shift gives 0.29, though the three came out in the measured order. From the stack with no layer, which wasn't the check's zero, they were 0.20 V off. The measured values were interpolated or scaled from other doses, and the other elements and quantities are unchecked at this one. No measured shift was compared for Eu. No measured shift was compared for Lu.", "limits": "There is no silicon channel, gate metal or fixed charge, and the layer was put at the interface by hand. The potentials have no explicit long-range electrostatics. PET-MAD's energies favour large dipoles more than r²SCAN's do, so it probably exaggerates differences between layers. The slab's free faces can set its gap. The melt's height is fixed by an assumed volume for each oxide, which the added thickness mostly repeats.", "note": "This is one small glass. Its step scatters from glass to glass by 0.6 to 1.2 V, depending on the layer, so only the mean of many is a prediction. A state's shares are of its weight inside VASP's PAW spheres, and another division would give other shares.", "zero_of_the_shifts": "The blank only adds HfO₂ to HfO₂, which should shift nothing, yet its vacuum step lies 0.41 ± 0.05 V from that of the stack with no layer, for an unknown cause. So the zero of these shifts is unsure by about that much, and those from the blank were mostly more negative than the measured ones.", "threshold_shift_of_all_cells_V": {"mean": -0.545, "standard_error": 0.083, "cells": 128, "mean_from_the_stack_with_no_layer": -0.135}, "r2SCAN": {"vacuum_step_hafnia_less_silica_eV": -1.825, "slab_gap_eV": 3.878, "highest_filled_state_shares": {"Si": 0.01, "O": 0.92, "Hf": 0.0, "Eu": 0.05, "Lu": 0.02}, "lowest_empty_state_shares": {"Si": 0.0, "O": 0.18, "Hf": 0.63, "Eu": 0.19, "Lu": 0.0}, "threshold_shift_V": 0.137, "largest_force_left_eV_per_angstrom": 0.201, "dopants": {"Eu": {"effective_coordination_number": 5.41, "oxygen_bond_angstrom": 2.324, "share_of_its_oxygens_on_Si": 0.31, "share_of_its_oxygens_on_Hf": 0.5}, "Lu": {"effective_coordination_number": 5.1, "oxygen_bond_angstrom": 2.19, "share_of_its_oxygens_on_Si": 0.38, "share_of_its_oxygens_on_Hf": 0.52}}, "Si_O_Si_bridges": 40, "oxygens_on_one_Si": 16, "O_O_bonds": 0}, "structure_from_the_learned_potentials": {"cell_angstrom": [10.5, 10.5, 30.0], "elements": "Si O Si O O O O O O Si O O O O Si Si O Si O Si O O O O Si O Si Si O O Si O O Si Si Si O O O Si O Si O O O Si Si Si Si O O O O O O O O O O O Si Si O O Si O O Si O O O O Hf O O O O O O O O O O O Hf Hf Hf O Hf O O O O O Hf Hf O O Hf O Hf O O O Hf O O O O Hf Hf O O Hf O O O O Hf Hf O O Hf Hf O O Hf O O Hf O O O Hf Hf O O O Hf O Hf O Hf O Eu Lu Lu O O O Eu Lu Lu O O Lu O Lu O Eu O O Eu O Eu O O O O O O O O Eu", "tags": "111010101100101011100001100001100000100110101101111001101110001000011100111121222112111212221112212122221211222122212111211211122111122112212222111111111111111111111111111111", "positions_angstrom": [[6.251, 9.763, 10.615], [0.682, 0.924, 10.164], [2.093, 0.217, 9.639], [9.895, 1.526, 5.962], [5.618, 0.639, 11.097], [2.95, 8.216, 5.239], [4.338, 9.644, 16.917], [3.954, 6.67, 8.664], [1.059, 7.147, 14.133], [0.312, 7.889, 11.072], [7.539, 0.433, 5.193], [5.524, 9.154, 5.164], [2.438, 5.319, 11.912], [8.316, 4.594, 7.605], [8.356, 8.939, 12.748], [4.426, 3.384, 8.487], [4.257, 2.326, 12.608], [7.16, 4.752, 8.801], [1.08, 3.646, 10.504], [0.412, 2.685, 6.504], [1.203, 8.597, 7.151], [1.874, 0.763, 8.129], [1.94, 2.366, 6.088], [7.14, 6.21, 9.469], [8.158, 3.381, 11.39], [10.326, 4.081, 5.94], [7.068, 9.426, 5.635], [8.041, 10.284, 8.234], [0.317, 2.795, 8.133], [5.202, 8.691, 9.959], [4.165, 9.946, 15.296], [9.375, 7.399, 7.185], [2.1, 6.208, 6.734], [9.219, 7.242, 5.567], [4.06, 9.236, 5.894], [2.875, 1.327, 6.939], [3.564, 8.634, 14.565], [3.12, 4.274, 8.159], [8.546, 5.795, 5.242], [10.305, 3.422, 16.136], [1.77, 8.224, 11.613], [1.636, 7.568, 5.961], [7.204, 3.772, 10.139], [5.764, 4.244, 8.134], [9.341, 2.646, 10.551], [4.392, 1.748, 11.142], [8.265, 1.59, 6.07], [3.994, 8.335, 8.902], [1.308, 5.217, 10.808], [4.534, 2.919, 10.03], [7.549, 10.12, 9.725], [0.289, 7.352, 5.034], [3.415, 0.221, 5.895], [8.301, 4.815, 12.249], [2.686, 9.186, 9.411], [9.588, 9.929, 7.898], [0.339, 4.848, 15.551], [3.139, 0.857, 10.655], [0.045, 6.229, 11.373], [7.849, 1.303, 7.649], [10.303, 8.498, 7.948], [2.657, 5.803, 8.208], [1.549, 5.934, 9.36], [7.112, 9.356, 7.267], [8.732, 4.411, 6.061], [4.313, 8.902, 7.445], [8.168, 8.371, 5.033], [0.231, 2.47, 9.754], [9.689, 8.805, 11.831], [10.495, 8.142, 9.502], [4.19, 2.051, 7.585], [7.878, 3.098, 5.568], [6.563, 2.443, 20.186], [7.662, 0.556, 21.27], [0.602, 5.577, 21.061], [8.997, 0.233, 19.16], [0.719, 4.174, 24.966], [5.682, 6.495, 16.393], [4.221, 4.175, 24.966], [0.72, 9.424, 24.966], [9.472, 1.765, 22.957], [3.861, 0.219, 21.342], [4.122, 6.101, 21.257], [7.721, 9.423, 24.966], [9.237, 10.053, 17.331], [0.674, 7.22, 18.406], [6.955, 9.602, 19.826], [4.222, 9.423, 24.966], [2.433, 1.545, 20.718], [5.971, 9.741, 23.146], [5.969, 1.768, 22.957], [9.472, 9.74, 23.146], [5.217, 8.331, 19.949], [6.732, 2.699, 18.226], [9.38, 7.032, 20.895], [2.47, 8.273, 24.537], [4.217, 6.983, 24.904], [5.812, 0.67, 19.348], [9.472, 3.024, 24.539], [2.488, 7.445, 19.482], [4.221, 5.608, 23.436], [7.723, 4.174, 24.967], [7.723, 6.982, 24.907], [4.222, 1.734, 24.913], [9.586, 1.291, 20.786], [2.47, 4.492, 23.148], [9.309, 6.168, 18.937], [7.992, 0.672, 16.306], [9.472, 4.488, 23.144], [5.971, 3.023, 24.54], [9.472, 8.272, 24.537], [7.408, 9.004, 17.922], [0.721, 6.982, 24.91], [4.222, 0.361, 23.441], [2.465, 7.019, 22.953], [9.518, 3.55, 17.553], [0.722, 1.733, 24.912], [2.445, 0.672, 18.955], [7.856, 1.625, 14.387], [2.321, 1.182, 17.097], [2.473, 1.771, 22.958], [5.756, 4.227, 20.136], [9.936, 4.174, 19.361], [2.471, 3.025, 24.541], [0.793, 0.392, 21.366], [2.154, 7.272, 16.872], [2.614, 5.229, 20.108], [5.972, 4.491, 23.148], [5.972, 7.016, 22.954], [6.131, 6.303, 20.655], [7.885, 5.579, 21.341], [8.495, 3.009, 20.333], [10.495, 8.321, 19.904], [7.722, 0.358, 23.439], [0.72, 5.61, 23.437], [9.499, 2.62, 14.99], [8.204, 7.429, 13.339], [7.721, 1.732, 24.908], [0.722, 0.36, 23.44], [3.662, 5.347, 18.301], [7.723, 5.607, 23.437], [9.474, 7.016, 22.955], [5.971, 8.273, 24.536], [2.472, 9.744, 23.149], [5.49, 4.376, 17.764], [7.849, 6.88, 17.177], [1.446, 8.657, 15.44], [6.397, 2.948, 15.054], [5.443, 0.373, 14.924], [1.146, 5.168, 18.511], [6.102, 5.336, 14.59], [2.318, 5.024, 16.492], [7.0, 6.512, 11.534], [5.332, 6.297, 12.787], [0.513, 2.616, 20.06], [4.342, 2.428, 14.652], [4.143, 2.181, 16.969], [5.963, 0.956, 17.191], [8.343, 10.224, 13.688], [4.376, 7.576, 17.867], [7.694, 2.341, 12.536], [6.96, 8.86, 11.794], [3.316, 8.525, 21.133], [3.996, 4.498, 15.303], [9.722, 5.878, 13.857], [9.911, 8.082, 16.944], [1.326, 2.844, 16.577], [2.871, 0.487, 15.209], [3.107, 3.377, 20.391], [6.435, 6.259, 18.708], [8.134, 5.71, 15.449], [7.655, 8.024, 20.83], [0.65, 10.426, 16.716], [3.073, 7.076, 12.871]]}, "structure_after_r2SCAN": {"cell_angstrom": [10.5, 10.5, 30.0], "elements": "Si O Si O O O O O O Si O O O O Si Si O Si O Si O O O O Si O Si Si O O Si O O Si Si Si O O O Si O Si O O O Si Si Si Si O O O O O O O O O O O Si Si O O Si O O Si O O O O Hf O O O O O O O O O O O Hf Hf Hf O Hf O O O O O Hf Hf O O Hf O Hf O O O Hf O O O O Hf Hf O O Hf O O O O Hf Hf O O Hf Hf O O Hf O O Hf O O O Hf Hf O O O Hf O Hf O Hf O Eu Lu Lu O O O Eu Lu Lu O O Lu O Lu O Eu O O Eu O Eu O O O O O O O O Eu", "tags": "111010101100101011100001100001100000100110101101111001101110001000011100111121222112111212221112212122221211222122212111211211122111122112212222111111111111111111111111111111", "positions_angstrom": [[6.286, 9.636, 10.597], [0.641, 0.823, 10.141], [2.084, 0.194, 9.628], [9.895, 1.526, 5.962], [5.604, 0.51, 11.039], [2.95, 8.216, 5.239], [4.436, 9.147, 16.773], [3.954, 6.67, 8.664], [1.147, 6.878, 13.972], [0.342, 7.752, 11.017], [7.539, 0.433, 5.193], [5.524, 9.154, 5.164], [2.32, 5.05, 11.894], [8.316, 4.594, 7.605], [8.391, 8.682, 12.672], [4.426, 3.384, 8.487], [4.372, 2.212, 12.589], [7.156, 4.783, 8.763], [0.833, 3.538, 10.533], [0.412, 2.685, 6.504], [1.203, 8.597, 7.151], [1.874, 0.763, 8.129], [1.94, 2.366, 6.088], [7.157, 6.266, 9.365], [8.111, 3.175, 11.349], [10.326, 4.081, 5.94], [7.068, 9.426, 5.635], [8.041, 10.284, 8.234], [0.317, 2.795, 8.133], [5.196, 8.618, 9.949], [4.264, 9.451, 15.163], [9.375, 7.399, 7.185], [2.1, 6.208, 6.734], [9.219, 7.242, 5.567], [4.06, 9.236, 5.894], [2.875, 1.327, 6.939], [3.68, 8.116, 14.485], [3.12, 4.274, 8.159], [8.546, 5.795, 5.242], [10.452, 2.954, 15.994], [1.838, 8.007, 11.49], [1.636, 7.568, 5.961], [7.186, 3.902, 10.196], [5.764, 4.244, 8.134], [9.146, 2.384, 10.376], [4.428, 1.668, 11.099], [8.265, 1.59, 6.07], [3.99, 8.328, 8.892], [1.209, 5.08, 10.761], [4.581, 2.874, 10.02], [7.572, 10.057, 9.724], [0.289, 7.352, 5.034], [3.415, 0.221, 5.895], [8.382, 4.545, 12.264], [2.688, 9.179, 9.405], [9.588, 9.929, 7.898], [0.483, 4.398, 15.447], [3.099, 0.872, 10.656], [-0.025, 6.116, 11.284], [7.849, 1.303, 7.649], [10.303, 8.498, 7.948], [2.657, 5.803, 8.208], [1.537, 5.836, 9.356], [7.112, 9.356, 7.267], [8.732, 4.411, 6.061], [4.313, 8.902, 7.445], [8.168, 8.371, 5.033], [0.119, 2.338, 9.704], [9.75, 8.661, 11.802], [10.517, 8.083, 9.471], [4.19, 2.051, 7.585], [7.878, 3.098, 5.568], [6.672, 1.789, 19.991], [7.793, -0.143, 21.062], [0.672, 4.85, 20.856], [9.149, -0.44, 18.958], [0.822, 3.465, 24.728], [5.862, 6.027, 16.155], [4.324, 3.466, 24.728], [0.823, 8.715, 24.729], [9.575, 1.056, 22.719], [3.969, -0.431, 21.123], [4.243, 5.395, 21.032], [7.824, 8.714, 24.728], [9.325, 9.52, 17.103], [0.771, 6.577, 18.216], [7.059, 8.946, 19.63], [4.325, 8.714, 24.728], [2.531, 0.871, 20.505], [6.074, 9.032, 22.909], [6.072, 1.058, 22.719], [9.575, 9.031, 22.908], [5.362, 7.665, 19.758], [6.866, 2.009, 18.061], [9.482, 6.378, 20.681], [2.573, 7.564, 24.299], [4.32, 6.274, 24.666], [5.926, 0.011, 19.176], [9.575, 2.314, 24.301], [2.587, 6.725, 19.272], [4.324, 4.899, 23.198], [7.826, 3.465, 24.729], [7.826, 6.273, 24.669], [4.325, 1.024, 24.676], [9.698, 0.632, 20.567], [2.574, 3.783, 22.91], [9.432, 5.555, 18.732], [8.089, 0.209, 16.153], [9.575, 3.778, 22.906], [6.074, 2.314, 24.302], [9.575, 7.563, 24.3], [7.456, 8.468, 17.683], [0.824, 6.272, 24.673], [4.326, -0.348, 23.203], [2.568, 6.31, 22.715], [9.664, 2.98, 17.41], [0.825, 1.024, 24.674], [2.504, 0.002, 18.751], [7.956, 1.285, 14.312], [2.413, 0.662, 16.946], [2.576, 1.062, 22.721], [5.883, 3.569, 19.932], [10.05, 3.544, 19.25], [2.574, 2.316, 24.303], [0.895, -0.28, 21.151], [2.252, 6.677, 16.693], [2.76, 4.552, 19.846], [6.075, 3.782, 22.911], [6.075, 6.307, 22.717], [6.248, 5.594, 20.419], [8.005, 4.904, 21.11], [8.603, 2.336, 20.142], [10.676, 7.633, 19.773], [7.825, -0.351, 23.201], [0.824, 4.901, 23.199], [9.637, 2.199, 14.823], [8.257, 7.166, 13.237], [7.824, 1.023, 24.671], [0.826, -0.349, 23.202], [3.805, 4.687, 18.083], [7.826, 4.898, 23.199], [9.577, 6.307, 22.717], [6.074, 7.564, 24.299], [2.575, 9.035, 22.912], [5.664, 3.705, 17.401], [7.95, 6.36, 17.019], [1.59, 8.187, 15.379], [6.463, 2.449, 15.109], [5.523, -0.115, 14.775], [1.265, 4.532, 18.328], [6.248, 4.832, 14.336], [2.453, 4.471, 16.354], [7.153, 6.231, 11.438], [5.46, 5.968, 12.584], [0.617, 1.955, 19.865], [4.433, 1.918, 14.596], [4.25, 1.592, 16.855], [6.084, 0.323, 17.041], [8.376, 9.956, 13.613], [4.516, 6.988, 17.646], [7.626, 2.132, 12.494], [6.998, 8.664, 11.723], [3.411, 7.826, 20.932], [4.163, 3.955, 15.245], [9.87, 5.556, 13.762], [10.016, 7.552, 16.803], [1.477, 2.342, 16.377], [2.956, -0.021, 15.065], [3.196, 2.691, 20.158], [6.58, 5.623, 18.486], [8.265, 5.227, 15.316], [7.79, 7.367, 20.595], [0.716, 9.949, 16.53], [3.226, 6.809, 12.653]]}, "run_times": ["melt and quench of 2 cells with the learned potential PET-MAD, 64 runs (174 atoms): 2,977 to 5,186 s each on 4 vCPUs (AMD EPYC, Intel Xeon).", "r²SCAN relaxation in VASP, 128 runs (174 atoms): 2,202 to 7,858 s each on 16 vCPUs (AMD EPYC, Intel Xeon).", "HSE06 single point in VASP, 4 runs (174 atoms): 1,638 to 2,605 s each on 16 vCPUs (AMD EPYC, Intel Xeon)."]}